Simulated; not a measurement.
{"formula": "CuMnPa2O8", "space_group": "P1", "property": "refractive index and optical absorption", "method": {"name": "r²SCAN by independent particles, moved to HSE06's gap, without excitons, local fields, phonons or spin–orbit coupling", "program": "dft", "known_error": "We have no test on magnets, and in our tests on 54 other crystals with direct gaps over 1.2 eV, it missed the refractive index measured below the gap by 3% on average."}, "notes": ["The onsets share the error of HSE06's gap. In our tests on 44 magnetic insulators of 3d metals, HSE06 missed the measured gap, mostly an edge of absorption, by 0.7 eV on average, and was usually too wide.", "The remaining notes are on the crystal's structure and ground state.", "Few compounds of Pa have been made, so a missing competing phase is likelier than usual.", "r²SCAN binds monovalent Cu in oxides too weakly against divalent Cu and the metal, by about 0.1 eV for each Cu atom in our test against measurement. So it makes Cu₂O unstable against CuO and Cu, though the real one is stable.", "r²SCAN can choose the wrong magnetic order, or give one to a crystal that really has none."], "caution": "Some of these results are doubtful; see the notes after them.", "structure": {"cell": {"a": 5.006, "b": 5.228, "c": 6.219, "alpha": 109.88, "beta": 107.15, "gamma": 99.42}, "sites": [["Cu", "1a", 0, 0, 0], ["Mn", "1a", 0.3196, 0.7819, 0.6603], ["Pa", "1a", 0.5353, 0.5111, 0.0825], ["Pa", "1a", 0.7725, 0.2336, 0.5434], ["O", "1a", 0.1315, 0.079, 0.749], ["O", "1a", 0.1706, 0.6545, 0.8779], ["O", "1a", 0.4128, 0.2429, 0.243], ["O", "1a", 0.4491, 0.8155, 0.4105], ["O", "1a", 0.5571, 0.5482, 0.7235], ["O", "1a", 0.664, 0.122, 0.8681], ["O", "1a", 0.8468, 0.9221, 0.2282], ["O", "1a", 0.9675, 0.5193, 0.4097]], "relaxed_in": "r²SCAN", "starting_structure": "a calculated one from the Alexandria database"}, "values": {"refractive_index_at_long_wavelengths": 2.39, "electronic_permittivity": 5.73, "refractive_index_at_589_nm": 2.52, "refractive_index_at_589_nm_by_polarisation": {"at 50° from c": 2.46, "at 52° from b": 2.51, "at 47° from a": 2.58}, "birefringence_at_long_wavelengths": 0.1, "birefringence_at_589_nm": 0.119, "abbe_number": 13, "onset_of_direct_absorption_at_1_per_μm_eV": 2.94, "onset_above_band_gap_eV": 0.16, "onset_of_direct_absorption_at_10_per_μm_eV": 3.33, "direct_absorption_at_589_nm_per_μm": 0, "efficiency_of_an_ideal_solar_cell_0.5_μm_thick_by_direct_absorption_percent": 4.9}, "ground_state": {"method": "r²SCAN", "program": "dft", "energy_above_hull_meV_per_atom": 74, "magnetic_order": "antiferromagnetic"}, "notes_on_the_results": {"notes": ["Every transition is moved up by 1.59 eV, which makes the least direct gap 2.94 eV, as in HSE06. The band gap in HSE06 is 2.78 eV, and without phonons nothing is absorbed between the two.", "The transition across r²SCAN's least direct gap is weak: its Kane energy 2|p|²/m is 0.04 eV, as a mean over polarisations. No transition at that point up to 3.0 eV higher has a mean Kane energy of 1 eV.", "The polarisations' onsets lie close together: their spread, from where one reaches 1 per μm to where all do, is 0.02 eV.", "Up to 10 eV, the mean ε₂, smoothed by 0.1 eV, has a peak of 7.4 at 5.6 eV.", "Sunlight (AM1.5G) offers 3.3 mA/cm² above the band gap of 2.78 eV, of which a film 500 nm thick on a mirror, with no reflection at its front, absorbs 2.2 by direct transitions. With only the radiative loss of a perfect absorber with that gap, a film's efficiency would be 4.9%. That is as uncertain as the absorption near the edge.", "The shift exceeds the gap that it corrects, so the strength of the absorption near the edge is uncertain. Where that absorption is strong, the index is uncertain too, even at long wavelengths. In a magnet one shift for all transitions is crude, and those within an ion's own shell, which colour many such crystals, are missing. If p, d or f levels of Pa form a band edge, spin–orbit coupling mixes them, which can brighten a weak or forbidden transition, though not one that parity forbids. r²SCAN misplaces the f levels of Pa, so the transitions from or to them are unreliable.", "The remaining notes are on the crystal's structure and ground state.", "The crystal's relaxation began in space group I-4 with 12 atoms in the primitive cell, and didn't keep that symmetry.", "Without a U, the gap in r²SCAN of a compound with moments on an open d shell can be several times too narrow."]}, "run_times": {"this_property": ["HSE06 single point with band energies (24 atoms, 32 k-points, bands at 6 k-points, spin-polarised): 16 min on 16 vCPUs (Intel Xeon).", "r²SCAN single point with independent-particle optics, 2 runs (24 atoms, 144 k-points, spin-polarised): 4.7 min (1 k-point for the optics, 88 empty bands) and 25 min (123 empty bands, k·p interpolation between the k-points) on 16 vCPUs (Intel Xeon).", "Together these used 12 vCPU-hours."]}}